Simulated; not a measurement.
{"formula": "Cs3Ag2MnCl8", "space_group": "P-3m1", "property": "relaxed structure and formation energy", "method": {"name": "r²SCAN+U+rVV10 (U = 1.7 eV on Mn)", "program": "dft", "known_error": "On oxides and halides with a U in our tests, it missed measured formation enthalpies by 0.03 eV per atom and volumes by 2% on average. Its competing phases and elements may have used any of our builds. Put on one zero, their energies agreed within 0.13 meV per atom in nine of ten, but about one magnetic run in fifty ended in another state."}, "notes": ["A learned potential took the relaxation's first steps, and DFT finished it. No distortion of lower symmetry was looked for, except any that an order of spins or orbitals brings, so the crystal may be unstable against one.", "The hull is built from a list of measured and predicted phases of these elements, in the same method. Most of those were relaxed by a learned potential and then loosely by DFT, which in a few left the potential's cell as it was.", "The energies of the metals with a U, and of O₂, F₂ and Cl₂, each have a shift that is fitted to measured formation enthalpies.", "The states at the Fermi level are averaged over about 0.1 eV.", "A label such as Cs1 counts that element's sites, in the structure's order.", "The formation energy is relative to bcc Cs, fcc Ag, Mn's fitted energy and Cl₂'s fitted energy.", "Our list of phases has no other structure of this formula, so none was compared.", "r²SCAN+U+rVV10 can choose the wrong magnetic order, or give one to a crystal that really has none."], "caution": "Some of these results are doubtful; see the notes after them.", "structure": {"cell": {"a": 7.089, "c": 9.803}, "sites": [["Cs", "1a", 0, 0, 0], ["Cs", "2d", "1/3", "2/3", 0.3708], ["Ag", "2d", "1/3", "2/3", 0.7977], ["Mn", "1b", 0, 0, 0.5], ["Cl", "2d", "1/3", "2/3", 0.0404], ["Cl", "6i", 0.1588, 0.8412, 0.6519]], "relaxed_in": "r²SCAN+U+rVV10 (U = 1.7 eV on Mn)", "before_relaxation": {"source": "a calculated one from the Alexandria database", "space_group": "P-3m1", "cell": {"a": 7.276, "c": 9.988}, "sites": [["Cs", "1a", 0, 0, 0], ["Cs", "2d", "1/3", "2/3", 0.3591], ["Ag", "2d", "1/3", "2/3", 0.7854], ["Mn", "1b", 0, 0, 0.5], ["Cl", "2d", "1/3", "2/3", 0.0265], ["Cl", "6i", 0.1557, 0.8443, 0.6438]]}}, "values": {"formation_energy_eV_per_atom": -1.523, "energy_above_hull_meV_per_atom": 85, "band_gap_eV": 0.0, "states_at_fermi_level_per_eV_per_atom": 0.16, "unenhanced_sommerfeld_coefficient_mJ_per_K2_per_mol_of_atoms": 0.37, "density_g_per_cm3": 3.71, "volume_Å3_per_atom": 30.47, "magnetic_order": "ferromagnetic", "kind_of_order_is_decided_in_this_method": false, "net_moment_μB_per_formula_unit": 4.0, "dimensions_of_bonding": 3, "is_polar": false, "nearest_neighbours_Å": {"Ag–Cl": 2.38, "Mn–Cl": 2.45, "Cs–Cl": 3.24}, "neighbours": {"Cs1": "12 Cl (6 at 3.93 and 6 at 4.11 Å) [distorted CsCl₁₂ icosahedron]", "Cs2": "10 Cl (1 at 3.24, 3 at 3.49 and 6 at 3.55 Å)", "Ag": "4 Cl (1 at 2.38 and 3 at 2.58 Å) [AgCl₄, with angles of 92 and 124°]", "Mn": "6 Cl at 2.45 Å [MnCl₆ octahedron, angles 87 to 93°]", "Cl1": "1 Ag at 2.38 Å and 4 Cs (1 at 3.24 and 3 at 4.11 Å)", "Cl2": "1 Mn at 2.45 Å, 1 Ag at 2.58 Å (Mn–Cl–Ag 176°) and 4 Cs (1 at 3.49, 2 at 3.55 and 1 at 3.93 Å)"}, "lowest_mixture_of_other_formulas": [{"formula": "Cs2AgMnCl6", "space_group": "Fm-3m", "share_of_atoms": 0.714, "formation_energy_eV_per_atom": -1.665, "structure_is_from": "Alexandria"}, {"formula": "CsAgCl2", "space_group": "Cmcm", "share_of_atoms": 0.286, "formation_energy_eV_per_atom": -1.462, "structure_is_from": "the Materials Project"}], "energy_above_that_mixture_meV_per_atom": 85}, "notes_on_the_results": {"notes": ["Through its 4 Cl, Ag shares corners with 3 Mn. Through its 6 Cl, Mn shares corners with 6 Ag. That count leaves out Cs.", "The magnetic order is undecided, since the lowest states are too close to rank with confidence.", "The Mn ions lie on a symmetry axis and, by a rough count from the net moment, may have their d level partly filled. Uniform strains that split it led to no clearly lower state, but no run started from a Jahn–Teller distortion that alternates from ion to ion. So r²SCAN+U+rVV10 could have missed a gap that needs such a distortion, or an order of the orbitals or charges.", "Occupations of the d shells' natural orbitals, out of 1 for each spin, with U = 1.7 eV on Mn: Mn, majority 1.00 × 3, 0.91 × 2 and minority 0.14 × 2, 0.04 × 3.", "The electrons with a U may settle in several states, and this is the lowest that a search found in this cell.", "Its Fermi level lies about 0.2 eV below a gap of about 3.3 eV, with 1 hole between them for every 14 atoms.", "The crystal comes out as a metal with its U, which suits insulators: a U favours moments, and an order of charges or orbitals that would open a gap can be missed."]}, "run_times": {"relaxation_and_ground_state": ["The learned potential PET-OMat, first guess at the structure, which DFT may not use (14 atoms): 9 s on 4 vCPUs (AMD EPYC).", "r²SCAN+U+rVV10 single point, 9 runs (14 atoms, spin-polarised): from 17 s (18 k-points, light settings) to 40 s (36 k-points) on 4 vCPUs (Intel Xeon), summing to 4.5 min.", "r²SCAN+U+rVV10 single point, 11 runs (spin-polarised, light settings): from 6 s (14 atoms, 48 k-points) to 2.6 min (56 atoms, 48 k-points) on 16 vCPUs, summing to 6.0 min.", "r²SCAN+U+rVV10 search for the lowest filling of the orbitals, 2 runs (14 atoms, 9 k-points, spin-polarised, light settings): 29 to 43 s each on 4 vCPUs (Intel Xeon).", "r²SCAN+U+rVV10 relaxation, 4 runs (spin-polarised): from 30 s (14 atoms, 240 k-points, 2 steps) to 51 s (28 atoms, 144 k-points, 2 steps) on 16 vCPUs (Intel Xeon), summing to 2.4 min.", "r²SCAN+U+rVV10 single point with band energies, 3 runs (14 atoms, 288 k-points, spin-polarised): from 36 s (bands at 55 k-points) to 45 s (bands at 103 k-points) on 16 vCPUs (Intel Xeon), summing to 2.0 min.", "Together these used 3.2 vCPU-hours."]}}